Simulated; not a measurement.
{"material": "amorphous Si₆₄Ca₃₆ oxynitride with 29% N", "nominal_atomic_percent": {"Ca": 14.8, "N": 17.08, "O": 41.81, "Si": 26.31}, "how_its_cells_were_made": "The learned potential PET-MAD-S 1.6 cooled 6 melts of about 98 atoms (starting temperature 4000 to 4200 K) at 87 to 92 K/ps, with its pressure corrected to DFT's, to 45% of their starting temperature, and then to 300 K in a few ps. VASP, in r²SCAN+rVV10 without spin, then relaxed each glass's atoms and volume at 0 K. Springs kept the hot anions from pairing. So fast a quench leaves more disorder than a real glass has, and the composition may really crystallise or unmix.", "cell": "Number 4 of 6. One cell's values scatter about the glass's.", "atoms_in_the_cell": {"Ca": 14, "N": 16, "O": 40, "Si": 25}, "structure": {"method": "A learned potential's quench, last relaxed in r²SCAN+rVV10 by our DFT code.", "cubic_cell_side_angstrom": 10.854, "positions_angstrom": {"Ca": [[9.34, 7.91, 4.46], [6.7, 0.47, 8.38], [1.09, 9.78, 5.55], [9.35, 8.43, 8.35], [5.44, 5.7, 8.73], [3.35, 1.21, 8.32], [10.44, 1.39, 8.07], [1.96, 6.7, 10.03], [4.76, 5.75, 2.15], [4.93, 2.77, 5.78], [6.12, 8.93, 2.94], [5.38, 0.66, 0.84], [1.23, 5.23, 4.58], [1.04, 2.99, 0.3]], "N": [[3.08, 7.4, 5.92], [3.53, 10.36, 1.77], [7.6, 4.29, 9.3], [2.76, 9.86, 9.87], [0.91, 0.07, 1.03], [8.75, 5.68, 0.53], [1.32, 8.14, 8.05], [4.54, 0.66, 4.21], [7.27, 7.16, 9.53], [3.24, 4.86, 9.18], [9.43, 3.8, 7.12], [2.22, 6.84, 3.19], [10.78, 10.01, 9.43], [1.26, 5.43, 7.15], [9.79, 6.01, 8.8], [5.73, 9.64, 10.06]], "O": [[5.44, 4.41, 4.43], [3.17, 4.45, 1.1], [7.12, 5.26, 7.01], [2.96, 9.3, 4.2], [9.8, 4.3, 2.2], [8.65, 10.8, 7.56], [1.58, 0.04, 7.55], [8.09, 3.73, 4.72], [0.45, 7.35, 5.53], [3.02, 3.14, 7.06], [8.19, 7.85, 6.53], [1.71, 8.33, 0.94], [7.14, 4.97, 2.6], [7.6, 3.14, 0.9], [5.29, 9.21, 5.54], [8.36, 8.98, 2.83], [7.34, 6.32, 4.73], [9.73, 9.91, 5.39], [4.77, 7.33, 3.75], [1.67, 0.51, 3.63], [4.13, 9.09, 7.82], [5.98, 7.55, 1.18], [5.59, 7.06, 6.84], [9.79, 0.43, 2.85], [0.79, 3.59, 8.63], [7.04, 0.18, 2.15], [9.06, 10.34, 0.58], [6.84, 2.68, 7.23], [3.25, 2.37, 10.31], [5.38, 4.21, 10.69], [10.81, 3.58, 4.77], [4.44, 7.48, 9.88], [10.59, 6.88, 2.24], [6.21, 1.86, 9.96], [0.49, 9.14, 3.11], [7.11, 0.11, 5.34], [0.68, 5.27, 0.34], [10.27, 1.66, 10.31], [5.01, 0.68, 6.86], [9.35, 1.58, 5.68]], "Si": [[1.52, 7.13, 6.74], [0.46, 10.76, 2.67], [3.71, 3.92, 10.55], [6.16, 7.99, 10.51], [1.12, 7.77, 2.38], [1.38, 9.69, 8.69], [6.97, 4.79, 4.21], [8.27, 4.43, 1.58], [4.48, 8.2, 6.52], [3.28, 7.67, 4.18], [2.31, 9.93, 0.71], [5.45, 10.84, 5.45], [8.51, 10.42, 2.13], [6.74, 3.29, 10.37], [7.78, 3.89, 7.64], [10.29, 5.61, 1.24], [9.46, 3.18, 5.46], [10.41, 0.1, 10.74], [4.26, 9.08, 9.44], [10.6, 4.83, 7.94], [7.12, 6.72, 6.31], [3.28, 10.74, 3.41], [2.25, 4.22, 7.98], [8.65, 0.11, 5.93], [8.38, 5.87, 9.74]]}}, "density": {"method": "The volume that VASP's r²SCAN+rVV10 gave after the learned potential's quench.", "known_error": "It was 4% from the measured density (root mean square) in 45 oxide glasses and dense films.", "g_per_cm3": 2.76}, "thermal_conductivity": {"method": "Calculated by the harmonic theory of Allen and Feldman, in r²SCAN+rVV10 without spin, by our plane-wave PAW DFT code. That relaxed the cell's atoms again at its volume, to 0.003 eV/Å, and found its force constants by perturbation theory, at 500 eV and Γ. They were interpolated to 4×4×4 wavevectors, with the long-ranged forces of the Born charges. A mode's diffusivity sums its couplings to the others by the heat flux, and we gave that sum's delta function a Gaussian's standard deviation of 1.4 meV, which is four spacings of the lower half of the modes. The modes have Bose–Einstein statistics, and the structure is frozen at every temperature. Anharmonicity, the long free paths of sound waves, any electrons' heat and a film's interfaces are left out.", "known_error": "It usually reads low, and it failed its check on films. For about 55 bulk oxide glasses at room temperature, it gave a median 0.8 of the measured value, and 0.65 to 1.1 for eight in ten. About a quarter of those were measured as diffusivities, which we multiplied by our own heat capacities. For 19 oxide and nitride films the median was 0.8 too, but that range was 0.5 to 1.6, and it predicted the changes between one laboratory's films no better than assuming none. In–Zn and In–Ga–Zn oxides read 0.45 to 0.75, and no oxide of Hf or Zr could be checked. Other temperatures are nearly unchecked, and the cold values can be much lower still, as Si₃N₄'s was at 100 K.", "at_300_k_w_per_m_k": 0.828, "along_x_y_and_z_at_300_k_w_per_m_k": [0.974, 0.648, 0.861], "by_temperature_w_per_m_k": {"100 K": 0.403, "150 K": 0.573, "200 K": 0.688, "250 K": 0.769, "300 K": 0.828, "400 K": 0.906, "500 K": 0.954, "600 K": 0.984}}, "dielectric_response": {"method": "Perturbation theory in r²SCAN+rVV10 by our DFT code, on a shifted 2×2×2 mesh, with the ions' part from the harmonic modes at Γ. One soft mode can dominate that part in a cell.", "known_error": "These weren't themselves checked against measurements. In 356 oxide cells both constants were a median 2% above those of a method in VASP, whose static constant erred by about 25% against measured oxides. That one was 1.6 to 1.8 times too high for five of nine films with much La or Zr, and only 0.4 to 0.6 of the four highest measured constants, those of Nb₂O₅, SrTa₂O₆, LaLuO₃ and a bismuth borate.", "electronic_dielectric_constant": 2.93, "static_dielectric_constant": 8.94, "mean_born_charges_e": {"Ca": 2.37, "N": -2.19, "O": -1.85, "Si": 3.03}}, "run_times": ["r²SCAN+rVV10 relaxation, perturbation theory with a field and Allen–Feldman sums in our DFT code (95 atoms): 555 s on 16 vCPUs (AMD EPYC)."]}